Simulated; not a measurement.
{"formula": "Ba6P2TeBr3", "space_group": "C2/m", "property": "relaxed structure and formation energy", "method": {"name": "r²SCAN+rVV10", "program": "dft"}, "notes": ["A learned potential took the relaxation's first steps, and DFT finished it. No distortion of lower symmetry was looked for, except any that an order of spins or orbitals brings, so the crystal may be unstable against one.", "The values with spin–orbit coupling rest on a further run, with no atom moved. All the others leave it out.", "The hull is built from a list of measured and predicted phases of these elements, in the same method. Most of those were relaxed by a learned potential and then loosely by DFT, which in a few left the potential's cell as it was.", "The states at the Fermi level are averaged over about 0.1 eV.", "A label such as Ba1 counts that element's sites, in the structure's order.", "Our list of phases has no other structure of this formula, so none was compared."], "values": {"formation_energy_eV_per_atom": -1.909, "energy_above_hull_meV_per_atom": 7, "cohesive_energy_eV_per_atom": 4.19, "band_gap_eV": 0.0, "states_at_fermi_level_per_eV_per_atom": 0.26, "unenhanced_sommerfeld_coefficient_mJ_per_K2_per_mol_of_atoms": 0.62, "density_g_per_cm3": 4.63, "volume_Å3_per_atom": 37.45, "magnetic_order": "none", "formation_energy_with_spin_orbit_eV_per_atom": -1.907, "band_gap_with_spin_orbit_eV": 0.0, "states_at_fermi_level_with_spin_orbit_per_eV_per_atom": 0.26, "dimensions_of_bonding": 3, "is_polar": false, "nearest_neighbours_Å": {"Ba–P": 3.13, "Ba–Br": 3.34, "Ba–Te": 3.37}, "neighbours": {"Ba1": "2 P at 3.17 Å, 3 Br (1 at 3.37 and 2 at 3.52 Å) and 1 Te at 3.41 Å [BaP₂Br₃Te octahedron, angles 84 to 96°]", "Ba2": "3 P (1 at 3.20 and 2 at 3.21 Å) and 3 Br (1 at 3.49 and 2 at 3.51 Å) [BaP₃Br₃ octahedron, angles 84 to 95°]", "Ba3": "1 P at 3.13 Å, 3 Br (2 at 3.34 and 1 at 3.49 Å) and 2 Te at 3.37 Å [BaPBr₃Te₂ octahedron, angles 85 to 94°]", "P": "6 Ba at 3.13 to 3.21 Å", "Te": "6 Ba (4 at 3.37 and 2 at 3.41 Å)", "Br1": "6 Ba (4 at 3.34 and 2 at 3.49 Å)", "Br2": "6 Ba at 3.37 to 3.52 Å"}, "lowest_mixture_of_other_formulas": [{"formula": "Ba3PBr2", "space_group": "Fddd", "share_of_atoms": 0.4, "formation_energy_eV_per_atom": -1.889, "structure_is_from": "Alexandria"}, {"formula": "Ba2PBr", "space_group": "R-3m", "share_of_atoms": 0.4, "formation_energy_eV_per_atom": -1.852, "structure_is_by_analogy": true}, {"formula": "Ba6Te5Br", "space_group": "C2/m", "share_of_atoms": 0.2, "formation_energy_eV_per_atom": -2.095, "structure_is_from": "Alexandria"}], "energy_above_that_mixture_meV_per_atom": 7}, "structure": {"cell": {"a": 20.534, "b": 4.722, "c": 9.491, "beta": 102.37}, "sites": [["Ba", "4i", 0.1694, 0, 0.1119], ["Ba", "4i", 0.174, 0, 0.5661], ["Ba", "4i", 0.4888, 0, 0.7423], ["P", "4i", 0.3329, 0, 0.6658], ["Te", "2a", 0, 0, 0], ["Br", "2c", 0, 0, 0.5], ["Br", "4i", 0.3371, 0, 0.1661]], "relaxed_in": "r²SCAN+rVV10", "before_relaxation": {"source": "a calculated one from the Alexandria database", "space_group": "C2/m", "cell": {"a": 20.941, "b": 4.763, "c": 9.691, "beta": 103.41}, "sites": [["Ba", "4i", 0.1688, 0, 0.1155], ["Ba", "4i", 0.1752, 0, 0.5634], ["Ba", "4i", 0.4872, 0, 0.7437], ["P", "4i", 0.3327, 0, 0.6653], ["Te", "2a", 0, 0, 0], ["Br", "2c", 0, 0, 0.5], ["Br", "4i", 0.3361, 0, 0.1661]]}}, "notes_on_the_results": {"notes": ["Through its 2 P, 1 Te and 3 Br, Ba1 shares edges with 12 Ba, and corners with 6 Ba (Ba–P/Te/Br–Ba 174 to 180°). Through its 3 P and 3 Br, Ba2 shares edges with 12 Ba, and corners with 6 Ba (Ba–P/Br–Ba 174 to 180°). Through its 1 P, 2 Te and 3 Br, Ba3 shares edges with 12 Ba, and corners with 6 Ba (Ba–P/Br/Te–Ba 174 to 180°).", "The formation energy is relative to bcc Ba, black P (measured enthalpies usually start from red P or else from white P, which lies higher), trigonal Te and solid Br₂.", "The relaxed crystal is itself among the listed phases, one from Alexandria.", "No moments survive from a start with parallel spins.", "Its Fermi level lies about 0.6 eV above a gap of about 1.2 eV, with 1 electron between them for every 12 atoms."], "on_the_method": {"known_error": "On compounds with a large volume per atom in our tests, it missed measured formation enthalpies by 0.06 eV per atom and volumes by 1.7% on average. Its competing phases and elements may have used any of our builds. Put on one zero, their energies agreed within 0.13 meV per atom in nine of ten, but about one magnetic run in fifty ended in another state."}}, "run_times": {"relaxation_and_ground_state": ["The learned potential PET-MAD, first guess at the structure, which DFT may not use (12 atoms): 8 s on 4 vCPUs (AMD EPYC).", "r²SCAN+rVV10 single point (12 atoms, 25 k-points, spin-polarised): 12 s on 4 vCPUs (AMD EPYC).", "r²SCAN+rVV10 single point, 2 runs (12 atoms, 80 k-points, light settings): 4 s and 6 s (spin-polarised) on 16 vCPUs (AMD EPYC).", "r²SCAN+rVV10 relaxation, 2 runs (12 atoms): 10 s (240 k-points, 2 steps) and 15 s (96 k-points, 6 steps) on 16 vCPUs (AMD EPYC).", "r²SCAN+rVV10 single point with band energies (12 atoms, 120 k-points, bands at 177 k-points): 16 s on 16 vCPUs (AMD EPYC).", "r²SCAN+rVV10 single point with density of states (12 atoms, 36 k-points, 288-point k-mesh for the density of states): 9 s on 16 vCPUs (AMD EPYC).", "r²SCAN+rVV10+SOC single point with density of states (12 atoms, 36 k-points, 288-point k-mesh for the density of states): 22 s on 16 vCPUs (AMD EPYC).", "Together these used 23 vCPU-minutes."]}}